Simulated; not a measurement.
{"formula": "Nb4Fe2N", "space_group": "Fd-3m", "property": "surface energy and work function", "of": {"face": "(1 0 0)", "terminations": ["Nb, with 2 Fe at 0.19 Å beneath it as cut", "4 Nb, with Nb at 0.76 Å beneath it as cut"]}, "method": {"name": "r²SCAN on a slab", "program": "dft", "known_error": "In our r²SCAN tests on four faces of Fe and Ni, work functions were 0.25 to 1.0 eV too low, and Fe's mean surface energy matched measurement; other magnets' are untested."}, "notes": ["The slab was started in the crystal's magnetic order, and no other was tried at the face.", "The surface stress is rough: in our test on one face of a metal, it went from 0.8 to 1.9 N/m with the mesh and the thickness.", "The moments are sizes, for each element's outermost atoms, however deep those lie. Each is within a sphere whose radius is about 0.4 of its atom's shortest bond, so a change in that bond at the face changes the value by that alone.", "The cut breaks 29.3 Nb–Nb (3.04 to 3.11 Å), 23.4 Nb–Fe (2.52 to 3.05 Å), 5.9 Fe–Fe (2.69 Å) and 5.9 Nb–N (2.18 Å) bonds per nm², for the two new faces together.", "The slab's two sides differ, so its energy and stress are their means, and any pair of numbers is in the order of the terminations.", "The slab is bare and stoichiometric. A learned potential (PET-OMat) chose its cut and starting positions, from which r²SCAN relaxed it, with its middle held. A reconstruction may have been missed, and no other thickness was tried.", "The remaining notes are on the crystal's structure and ground state.", "r²SCAN can give a metal moments that are too large, or that the real one lacks, and can choose the wrong order."], "structure": {"origin_choice": 2, "cell": {"a": 11.687}, "sites": [["Nb", "16c", 0, 0, 0], ["Nb", "48f", 0.4403, 0.125, 0.125], ["Fe", "32e", 0.2065, 0.2065, 0.2065], ["N", "16d", 0.5, 0.5, 0.5]], "relaxed_in": "r²SCAN", "starting_structure": "a calculated one from the Materials Project", "slab": {"atoms": 56, "thickness_A": 11.7, "surface_cell": {"a": 8.26, "b": 8.26, "gamma": 90.0}}}, "values": {"mean_surface_energy_J_per_m2": 2.91, "work_function_eV": [3.9, 3.86], "mean_tensile_surface_stress_averaged_over_directions_N_per_m": 2.5, "outer_atoms_move_out_from_slab_middle_A": [{"Nb": -0.24}, {"Nb": -0.19}], "moment_within_spheres_of_topmost_atoms_μB": [{"Fe": 2.7}, {"Fe": 2.84}], "their_moment_within_spheres_in_the_crystal_μB": [{"Fe": 2.53}, {"Fe": 2.53}]}, "ground_state": {"method": "r²SCAN", "program": "dft", "energy_above_hull_meV_per_atom": 0, "magnetic_order": "ferromagnetic"}, "notes_on_the_results": {"notes": ["Another cut of this face gives 3.0 J/m²."]}, "run_times": {"this_property": ["The learned potential PET-OMat, first guess at the structure, which DFT may not use (28 atoms): 7 s on 4 vCPUs (Intel Xeon).", "The learned potential PET-OMat, screening and relaxations of candidate slabs, 3 runs (at most 96 atoms): from 71 s (1 face) to 3.0 min (4 faces) on 16 vCPUs, summing to 5.6 min.", "r²SCAN relaxation in a fixed cell, 5 runs (spin-polarised, cell with vacuum): from 2.4 min (56 atoms, 25 k-points, 7 steps) to 12 min (84 atoms, 20 k-points, 6 steps) on 16 vCPUs (AMD EPYC), summing to 32 min.", "r²SCAN single point, 8 runs (spin-polarised): from 2.2 min (28 atoms, 490 k-points) to 11 min (84 atoms, 35 k-points, cell with vacuum) on 16 vCPUs, summing to 35 min.", "Together these used 19 vCPU-hours.", "These runs were for 5 cuts of its faces together."]}}